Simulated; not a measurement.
{"formula": "K6Fe3Br14", "space_group": "P1", "property": "band gap", "method": {"name": "HSE06, without phonons or spin–orbit coupling", "program": "dft", "known_error": "In our tests on 44 magnetic insulators of 3d metals, HSE06 missed the measured gap, mostly an edge of absorption, by 0.7 eV on average, and was usually too wide."}, "notes": ["The least direct gap is taken within one spin.", "Coordinates of k are in the reciprocal axes of the conventional cell.", "The remaining notes are on the crystal's structure and ground state.", "The crystal's structure is within 0.1 Å of space group P3.", "r²SCAN+U+rVV10 can choose the wrong magnetic order, or give one to a crystal that really has none.", "With a U, an order of the d orbitals can distort a crystal far more than it really does."], "caution": "The crystal's structure or ground state is in some doubt; see the notes after the results.", "structure": {"cell": {"a": 6.586, "b": 11.348, "c": 11.359, "alpha": 119.87, "beta": 90.1, "gamma": 90.17}, "sites": [["K", "1a", 0, 0, 0], ["K", "1a", 0.0001, 0.0752, 0.5984], ["K", "1a", 0.0149, 0.6, 0.5239], ["K", "1a", 0.5418, 0.3633, 0.1518], ["K", "1a", 0.5418, 0.4453, 0.7347], ["K", "1a", 0.5419, 0.8636, 0.2363], ["Fe", "1a", 0.1079, 0.5582, 0.0402], ["Fe", "1a", 0.2337, 0.2236, 0.3735], ["Fe", "1a", 0.5887, 0.8915, 0.707], ["Br", "1a", 0.0127, 0.0067, 0.2884], ["Br", "1a", 0.0149, 0.3099, 0.2424], ["Br", "1a", 0.0154, 0.3559, 0.59], ["Br", "1a", 0.2182, 0.897, 0.7111], ["Br", "1a", 0.2278, 0.335, 0.9066], ["Br", "1a", 0.2311, 0.6464, 0.2632], ["Br", "1a", 0.232, 0.6924, 0.9512], ["Br", "1a", 0.452, 0.0913, 0.1579], ["Br", "1a", 0.4521, 0.1397, 0.5066], ["Br", "1a", 0.4568, 0.438, 0.4564], ["Br", "1a", 0.7103, 0.1282, 0.8496], ["Br", "1a", 0.715, 0.7946, 0.4717], ["Br", "1a", 0.7166, 0.7459, 0.7957], ["Br", "1a", 0.7478, 0.559, 0.0407]], "relaxed_in": "r²SCAN+U+rVV10 (U = 2.5 eV on Fe)", "starting_structure": "a calculated one from the Alexandria database"}, "values": {"band_gap_eV": 1.42, "gap_type": "between opposite spins", "valence_top_at": "Γ", "conduction_bottom_at": "zone-boundary point k = (0.5, −0.5, 0)", "least_direct_gap_eV": 2.45, "least_direct_gap_at": "Γ", "sizes_of_the_largest_moments_within_atomic_spheres_μB": {"Fe": 4.09, "Br": 0.14}}, "ground_state": {"method": "r²SCAN+U+rVV10", "program": "dft", "energy_above_hull_meV_per_atom": 7, "band_gap_eV": 0.86, "magnetic_order": "ferrimagnetic", "kind_of_order_is_decided_in_this_method": false}, "notes_on_the_results": {"notes": ["The valence top is in the majority spin, and the conduction bottom in the other.", "The remaining notes are on the crystal's structure and ground state.", "The crystal's relaxation began in space group P3 with 23 atoms in the primitive cell, and didn't keep that symmetry.", "The magnetic order is undecided, since the lowest states are too close to rank with confidence."]}, "run_times": {"this_property": ["HSE06 single point with band energies (23 atoms, 12 k-points, bands at 6 k-points, spin-polarised): 2.2 min on 32 vCPUs (Intel Xeon)."]}}